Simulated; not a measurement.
{"formula": "GdBiO3", "space_group": "Cm", "property": "band gap and magnetic moments under pressure", "method": {"name": "r²SCAN, from cells of slightly less and more volume with the shape and atoms relaxed, at 0 K", "program": "dft", "known_error": "In our tests of r²SCAN on nine mostly stiff crystals without moments, the gap's dE/d ln V was on average 1.0 eV from the measured one and its dE/dP 7 meV per GPa, though a soft crystal's error per GPa can be many times that, and those tests say nothing of a magnet's slopes."}, "notes": ["The slopes leave out spin–orbit coupling, which can change them.", "The remaining notes are on the crystal's structure and ground state.", "With spin–orbit coupling a gap in r²SCAN is usually too narrow, so it needn't be nearer the real one than the gap without.", "r²SCAN can choose the wrong magnetic order, or give one to a crystal that really has none."], "caution": "Some of these results are doubtful; see the notes after them.", "values": {"gap_slope_with_pressure_meV_per_GPa": null, "gap_slope_with_log_volume_eV": null, "least_direct_gap_slope_with_log_volume_eV": null, "log_moment_slope_with_log_volume": 0.01, "hydrostatic_bulk_modulus_GPa": 59.7}, "structure": {"cell": {"a": 8.934, "b": 8.694, "c": 4.452, "beta": 89.48}, "sites": [["Gd", "4b", 0, 0.2441, 0], ["Bi", "2a", 0.1872, 0, 0.5162], ["Bi", "2a", 0.7133, 0, 0.64], ["O", "2a", 0.1074, 0, 0.9812], ["O", "2a", 0.4974, 0, 0.856], ["O", "4b", 0.0345, 0.1859, 0.4924], ["O", "4b", 0.2593, 0.3202, 0.9395]], "relaxed_in": "r²SCAN", "starting_structure": "a calculated one from the Alexandria database"}, "ground_state": {"method": "r²SCAN", "program": "dft", "energy_above_hull_meV_per_atom": 72, "band_gap_eV": 3.38, "band_gap_with_spin_orbit_eV": 3.19, "magnetic_order": "antiferromagnetic"}, "notes_on_the_results": {"notes": ["With 2% less and more volume (steps of 0.02 in ln V), and the shape and atoms relaxed, in the same magnetic order, the pressure changes by +1.25 and −1.14 GPa, which is a bulk modulus of 59.7 GPa. Each 1% of volume changes a by 0.47%, b by 0.31% and c by 0.22%, and the angles too.", "The r²SCAN gap changes by −20 meV when squeezed and by +5 meV when stretched. Those make no single slope. The squeezed side alone gives a dE/d ln V of 1.02 eV and the stretched side 0.23, and neither counts as a result.", "The least direct gap changes by −8 meV when squeezed and by −6 meV when stretched. Those make no single slope. The squeezed side alone gives a dE/d ln V of 0.40 eV and the stretched side −0.32, and neither counts as a result.", "The integral of the spin density's size, which is 1.41 μB per atom, changes by −0.02% when squeezed and by +0.02% when stretched, so d ln m/d ln V is 0.01.", "The remaining notes are on the crystal's structure and ground state.", "Without spin–orbit coupling, a wide gap in r²SCAN of an oxide of Bi is typically within about 10% of the measured edge of absorption."]}, "run_times": {"this_property": ["r²SCAN relaxation in a fixed cell, 9 runs (20 atoms, 108 k-points, spin-polarised): from 34 s (2 steps) to 2.2 min (5 steps) on 16 vCPUs, summing to 9.3 min.", "r²SCAN single point with band energies, 3 runs (20 atoms, 108 k-points, bands at 57 k-points, spin-polarised): 36 to 37 s each on 16 vCPUs (AMD EPYC), summing to 1.8 min.", "Together these used 3.0 vCPU-hours."]}}